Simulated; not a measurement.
{"formula": "Nb6NiSn2", "space_group": "P-62m", "property": "plasma frequency and Fermi velocity", "method": {"name": "r²SCAN", "program": "The DFT code and BoltzTraP2 26.3.1", "known_error": "In our tests on 28 metals, its plasma frequencies missed the measured ones by 13% in the median and were mostly too high, most of all in the magnets Fe and FeSn, at 1.7 and 2.6 times the measured."}, "notes": ["BoltzTraP2 interpolated the bands from 120 irreducible k-points. The sums over the Fermi surface are at 300 K, without spin–orbit coupling. The plasma frequency is Drude's, unscreened. All electrons are taken to have one mean free path λ, which isn't calculated. Correlations that make electrons heavier are left out."], "structure": {"cell": {"a": 7.398, "c": 3.479}, "sites": [["Nb", "3f", 0.3818, 0, 0], ["Nb", "3g", 0.7587, 0, 0.5], ["Ni", "1a", 0, 0, 0], ["Sn", "2d", "1/3", "2/3", 0.5]], "relaxed_in": "r²SCAN", "starting_structure": "a calculated one from the Alexandria database"}, "values": {"plasma_frequency_eV": 2.46, "rms_fermi_velocity_1e5_m_per_s": 2.71, "resistivity_times_mean_free_path_1e-16_ohm_m2": 23.5, "lowest_plasma_frequency_eV": 1.83, "highest_plasma_frequency_eV": 3.39, "resistivity_times_mean_free_path_along_best_axis_1e-16_ohm_m2": 12.9, "resistivity_times_mean_free_path_along_worst_axis_1e-16_ohm_m2": 40.2}, "ground_state": {"method": "r²SCAN", "program": "dft", "energy_above_hull_meV_per_atom": 108, "magnetic_order": "none"}, "notes_on_the_results": {"notes": ["The plasma frequency is 1.83 eV in the ab plane and 3.39 along c, with a root mean square of 2.46. On their own k-mesh, these sums have 0.58 states per eV and atom at the Fermi level.", "The resistivity times λ is 40.2 × 10⁻¹⁶ Ω m² in the ab plane and 12.9 along c, with a harmonic mean of 23.5."]}, "run_times": {"this_property": ["r²SCAN single point with band energies, 2 runs (9 atoms, 297 k-points): 22 s (bands at 56 k-points) and 50 s (bands at 120 k-points) on 4 vCPUs (Intel Xeon).", "r²SCAN single point with band energies (9 atoms, 297 k-points, bands at 320 k-points): 32 s on 16 vCPUs (Intel Xeon).", "BoltzTraP2, band interpolation and Boltzmann transport, 2 runs (9 atoms, 8 bands): 5 s (56 irreducible k-points) and 6 s (120 irreducible k-points) on 4 vCPUs (AMD EPYC).", "Together these used 14 vCPU-minutes."]}}